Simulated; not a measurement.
{"material": "amorphous SiO₂/largely crystalline HfO₂ with an oxide layer of 75% B and 25% Pm", "family": "dipole layers between amorphous silica and largely crystalline hafnia", "design": {"dopant": "B", "codopant": "Pm", "share": 25}, "added_cations_1e14_per_cm2": {"B": 5.44, "Pm": 1.81}, "method": "Learned potentials made this structure. NEP89 quenched the two films, and PET-MAD relaxed them, and then, with every mass set to 25 u, melted the middle of the stack at 5000 K, held it at 3200 K for 4.5 ps, cooled it to 1400 K in 9 ps and then to 100 K, and relaxed it. r²SCAN in our DFT code at 500 eV (PAW, Γ point, dipole correction) then relaxed it for up to 12 steps, towards 0.12 eV/Å. Atoms tagged 0 stayed where the potentials put them, and those tagged 2 moved as one body. The undoped stacks' and crystalline oxides' values were calculated beforehand in our DFT code, with the same PAW files. A threshold shift is the vacuum step of a blank, which is the same stack with a layer of HfO₂, less this stack's. The learned potential is poor for open 4f shells, so it melted La in place of Pm, and only the DFT relaxation tells the two apart. There Pm is trivalent, with its 4f electrons held in the core, so their levels are left out of the gap.", "check_against_measurements": "This method missed its check: for six elements, differences between mean shifts were 0.32 V off, where 0.25 was allowed and predicting no change gives 0.44. That supports a large change's direction, and not its size. The other quantities are unchecked. No measured shift was compared for B. No measured shift was compared for Pm.", "limits": "There is no silicon channel, gate metal or fixed charge, and the layer was put at the interface by hand. The potentials have no explicit long-range electrostatics. PET-MAD's energies favour large dipoles more than r²SCAN's do, so it probably exaggerates differences between layers. The slab's free faces can set its gap. The melt's height is fixed by an assumed volume for each oxide, which the added thickness mostly repeats.", "note": "This is one small glass. Its step scatters from glass to glass by 0.6 to 1.2 V, depending on the layer, so only the mean of many is a prediction. A state's shares are as our DFT code divides it among the atoms, and another division would give other shares.", "caution": "Some of these results are doubtful; see the notes after them.", "zero_of_the_shifts": "The blank only adds HfO₂ to HfO₂, which should shift nothing, yet its vacuum step lies 0.26 ± 0.05 V from that of the stack with no layer, for an unknown cause. So the zero of these shifts is unsure by about that much, and those from the blank were mostly more negative than the measured ones.", "threshold_shift_of_all_cells_V": {"mean": -0.311, "standard_error": 0.077, "cells": 128, "mean_from_the_stack_with_no_layer": -0.047}, "r2SCAN": {"vacuum_step_hafnia_less_silica_eV": -1.019, "slab_gap_eV": 4.06, "highest_filled_state_shares": {"Si": 0.01, "O": 0.94, "Hf": 0.03, "B": 0.01, "Pm": 0.0}, "lowest_empty_state_shares": {"Si": 0.0, "O": 0.41, "Hf": 0.58, "B": 0.0, "Pm": 0.01}, "threshold_shift_V": -0.586, "largest_force_left_eV_per_angstrom": 0.047, "dopants": {"B": {"effective_coordination_number": 2.81, "oxygen_bond_angstrom": 1.352, "share_of_its_oxygens_on_Si": 0.29, "share_of_its_oxygens_on_Hf": 0.65}, "Pm": {"effective_coordination_number": 4.85, "oxygen_bond_angstrom": 2.372, "share_of_its_oxygens_on_Si": 0.25, "share_of_its_oxygens_on_Hf": 0.58}}, "Si_O_Si_bridges": 42, "oxygens_on_one_Si": 11, "O_O_bonds": 0}, "structure_from_the_learned_potentials": {"cell_angstrom": [10.5, 10.5, 29.0], "elements": "Si Si O O Si O O Si O Si Si Si O O O O Si Si O O O O Si O O O O O Si O Si O O O O O Si O Si O Si O O O O O O O O O Si O Si Si Si Si O Si O O O O O Si Si O O O O O O Si O Hf O Hf O O O O O O O O O Hf O Hf Hf O O O O O O Hf Hf O Hf Hf O O O O O O Hf Hf O Hf Hf Hf O O Hf O Hf O O Hf O Hf O O Hf Hf O Hf O O O O O O Hf O O O O Hf O Hf O O O O O O O O O B O O B O O O B Pm B B Pm B", "tags": "01100001000110100010110101011010010101101011100000010111000111101101010122212111112121121221121211112112222111212221222222221211222111221122111111111111111111111111", "positions_angstrom": [[4.136, 7.156, 6.406], [4.65, 5.622, 16.528], [7.673, 2.076, 10.872], [8.192, 3.64, 8.724], [0.783, 10.255, 6.058], [3.46, 0.611, 9.09], [5.888, 6.121, 8.625], [3.858, 7.816, 11.97], [10.328, 5.417, 8.003], [1.398, 2.364, 6.552], [1.23, 7.497, 5.977], [3.444, 5.05, 12.719], [7.506, 8.474, 11.159], [1.045, 3.868, 6.128], [2.638, 2.771, 10.18], [9.166, 0.664, 8.923], [3.33, 0.616, 7.483], [4.938, 7.411, 9.022], [3.972, 4.696, 11.236], [4.761, 0.127, 6.944], [5.752, 0.956, 12.408], [0.841, 5.632, 14.778], [5.347, 4.935, 7.603], [3.175, 6.259, 16.697], [4.253, 4.158, 8.512], [4.036, 6.56, 12.987], [7.31, 9.97, 7.159], [1.046, 6.675, 10.171], [8.87, 8.296, 10.514], [4.71, 5.647, 6.287], [8.571, 3.306, 10.28], [0.608, 2.029, 7.933], [0.932, 1.259, 5.423], [1.066, 0.652, 10.156], [3.703, 7.352, 7.965], [5.234, 2.615, 10.425], [5.804, 9.42, 7.228], [3.231, 0.569, 11.655], [7.648, 4.634, 12.796], [8.168, 1.87, 6.778], [10.49, 1.52, 9.33], [9.794, 10.191, 6.654], [4.044, 9.105, 17.516], [4.695, 9.049, 12.643], [2.297, 8.231, 11.873], [0.265, 6.257, 5.534], [1.03, 7.616, 7.607], [5.348, 8.243, 6.159], [2.071, 10.156, 7.076], [5.714, 8.797, 8.731], [7.937, 3.423, 7.151], [10.094, 2.773, 10.25], [8.584, 0.428, 7.401], [2.596, 1.15, 10.322], [4.025, 3.609, 10.038], [0.87, 7.58, 11.536], [6.418, 3.913, 6.974], [10.377, 4.962, 6.441], [2.784, 7.264, 5.549], [4.407, 7.423, 10.523], [10.251, 8.727, 11.228], [8.46, 4.523, 11.34], [3.801, 4.051, 13.932], [0.256, 6.779, 8.772], [4.364, 0.193, 12.735], [7.107, 6.115, 12.925], [2.973, 2.084, 6.853], [9.309, 7.535, 9.161], [0.846, 8.879, 5.207], [0.215, 6.795, 12.797], [8.918, 4.305, 6.196], [6.264, 2.281, 11.636], [3.59, 0.341, 23.729], [10.21, 7.339, 22.265], [6.076, 2.09, 21.965], [6.387, 5.476, 19.653], [6.074, 5.589, 21.973], [2.731, 7.278, 19.629], [2.484, 4.102, 19.326], [5.192, 5.223, 18.047], [8.292, 2.091, 18.281], [5.286, 0.155, 20.145], [0.824, 9.088, 21.973], [5.894, 7.36, 20.175], [0.822, 5.59, 21.979], [6.736, 9.226, 19.815], [4.133, 3.964, 16.256], [2.297, 2.09, 23.357], [6.681, 2.058, 19.721], [8.838, 3.838, 23.734], [8.799, 2.095, 21.77], [5.631, 2.061, 18.098], [7.64, 3.867, 19.818], [3.552, 2.096, 21.773], [2.029, 8.296, 15.146], [10.209, 3.839, 22.262], [1.356, 2.376, 19.71], [8.831, 4.363, 16.482], [9.532, 7.262, 18.438], [3.283, 9.7, 15.628], [6.074, 9.088, 21.97], [3.766, 0.47, 14.172], [8.095, 5.939, 18.611], [3.55, 9.087, 21.777], [3.588, 3.839, 23.732], [8.796, 5.588, 21.777], [2.296, 5.588, 23.362], [9.365, 0.457, 18.691], [2.195, 0.396, 16.656], [4.113, 3.226, 18.353], [2.296, 9.088, 23.361], [0.77, 1.606, 15.917], [8.838, 0.342, 23.724], [8.837, 7.339, 23.736], [7.545, 9.088, 23.358], [6.391, 9.079, 17.871], [10.213, 0.34, 22.257], [6.397, 3.838, 23.783], [3.547, 5.588, 21.776], [7.547, 2.09, 23.354], [3.587, 7.338, 23.73], [4.962, 0.34, 22.259], [6.399, 0.341, 23.783], [1.147, 3.838, 23.789], [9.161, 3.921, 18.388], [7.545, 5.588, 23.36], [0.491, 5.794, 18.002], [1.356, 6.822, 16.254], [1.15, 0.34, 23.784], [1.147, 7.341, 23.793], [6.397, 7.34, 23.786], [10.034, 10.352, 16.827], [2.992, 1.63, 18.923], [10.473, 3.923, 20.095], [4.959, 3.839, 22.258], [8.799, 9.085, 21.775], [5.153, 3.741, 20.122], [0.933, 8.619, 17.808], [0.825, 2.091, 21.97], [4.96, 7.337, 22.259], [7.823, 0.434, 20.06], [1.553, 5.831, 19.847], [8.717, 9.003, 18.9], [10.439, 7.137, 20.183], [8.701, 9.471, 14.016], [5.394, 9.247, 15.67], [6.446, 3.512, 12.669], [0.363, 0.516, 20.016], [1.832, 5.146, 12.648], [8.553, 4.278, 14.083], [9.69, 2.574, 15.247], [9.009, 3.742, 15.271], [5.683, 6.341, 15.603], [9.825, 7.93, 16.384], [0.938, 5.818, 13.449], [0.294, 2.331, 17.956], [0.342, 0.278, 14.308], [2.204, 2.9, 15.36], [10.471, 9.051, 16.907], [6.773, 7.901, 14.094], [3.318, 3.597, 15.142], [5.346, 9.12, 17.037], [2.736, 9.512, 19.371], [9.755, 10.129, 14.148]]}, "structure_after_r2SCAN": {"cell_angstrom": [10.5, 10.5, 29.0], "elements": "Si Si O O Si O O Si O Si Si Si O O O O Si Si O O O O Si O O O O O Si O Si O O O O O Si O Si O Si O O O O O O O O O Si O Si Si Si Si O Si O O O O O Si Si O O O O O O Si O Hf O Hf O O O O O O O O O Hf O Hf Hf O O O O O O Hf Hf O Hf Hf O O O O O O Hf Hf O Hf Hf Hf O O Hf O Hf O O Hf O Hf O O Hf Hf O Hf O O O O O O Hf O O O O Hf O Hf O O O O O O O O O B O O B O O O B Pm B B Pm B", "tags": "01100001000110100010110101011010010101101011100000010111000111101101010122212111112121121221121211112112222111212221222222221211222111221122111111111111111111111111", "positions_angstrom": [[4.136, 7.156, 6.406], [4.897, 5.702, 16.35], [7.759, 2.09, 10.844], [8.192, 3.64, 8.724], [0.783, 10.255, 6.058], [3.46, 0.611, 9.09], [5.888, 6.121, 8.625], [3.85, 7.864, 11.953], [10.328, 5.417, 8.003], [1.398, 2.364, 6.552], [1.23, 7.497, 5.977], [3.491, 5.082, 12.639], [7.509, 8.528, 11.178], [1.045, 3.868, 6.128], [2.691, 2.778, 10.212], [9.166, 0.664, 8.923], [3.33, 0.616, 7.483], [4.938, 7.411, 9.022], [4.045, 4.762, 11.164], [4.761, 0.127, 6.944], [5.857, 0.935, 12.297], [1.043, 5.687, 14.72], [5.347, 4.935, 7.603], [3.449, 6.387, 16.54], [4.253, 4.158, 8.512], [4.004, 6.608, 12.959], [7.31, 9.97, 7.159], [1.068, 6.694, 10.153], [8.864, 8.305, 10.521], [4.71, 5.647, 6.287], [8.629, 3.337, 10.261], [0.608, 2.029, 7.933], [0.932, 1.259, 5.423], [1.08, 0.662, 10.163], [3.703, 7.352, 7.965], [5.308, 2.656, 10.411], [5.804, 9.42, 7.228], [3.272, 0.574, 11.648], [7.698, 4.705, 12.73], [8.168, 1.87, 6.778], [10.498, 1.517, 9.33], [9.794, 10.191, 6.654], [4.286, 9.32, 17.429], [4.73, 9.076, 12.625], [2.304, 8.306, 11.819], [0.265, 6.257, 5.534], [1.03, 7.616, 7.607], [5.348, 8.243, 6.159], [2.071, 10.156, 7.076], [5.714, 8.797, 8.731], [7.937, 3.423, 7.151], [10.147, 2.802, 10.219], [8.584, 0.428, 7.401], [2.611, 1.16, 10.327], [4.072, 3.616, 10.035], [0.891, 7.612, 11.506], [6.418, 3.913, 6.974], [10.377, 4.962, 6.441], [2.784, 7.264, 5.549], [4.419, 7.457, 10.522], [10.247, 8.738, 11.221], [8.514, 4.572, 11.28], [3.93, 4.075, 13.804], [0.256, 6.779, 8.772], [4.458, 0.237, 12.677], [7.09, 6.158, 12.768], [2.973, 2.084, 6.853], [9.306, 7.531, 9.175], [0.846, 8.879, 5.207], [0.282, 6.795, 12.762], [8.918, 4.305, 6.196], [6.357, 2.305, 11.602], [3.878, 0.463, 23.556], [10.498, 7.46, 22.093], [6.364, 2.211, 21.793], [6.632, 5.591, 19.475], [6.362, 5.71, 21.8], [3.005, 7.431, 19.469], [2.727, 4.206, 19.167], [5.471, 5.314, 17.852], [8.528, 2.184, 18.146], [5.526, 0.256, 19.972], [1.113, 9.209, 21.8], [6.138, 7.469, 20.012], [1.111, 5.711, 21.806], [6.983, 9.326, 19.653], [4.321, 4.055, 16.115], [2.585, 2.211, 23.185], [6.918, 2.161, 19.55], [9.127, 3.959, 23.561], [9.088, 2.216, 21.597], [5.864, 2.163, 17.927], [7.876, 3.976, 19.664], [3.84, 2.218, 21.601], [2.26, 8.41, 15.005], [10.498, 3.96, 22.09], [1.594, 2.49, 19.527], [9.019, 4.507, 16.373], [9.797, 7.371, 18.305], [3.491, 9.804, 15.549], [6.363, 9.21, 21.797], [3.959, 0.608, 14.126], [8.357, 6.064, 18.499], [3.839, 9.208, 21.604], [3.876, 3.96, 23.559], [9.085, 5.71, 21.604], [2.584, 5.709, 23.189], [9.598, 0.553, 18.581], [2.35, 0.508, 16.49], [4.351, 3.317, 18.193], [2.584, 9.209, 23.188], [0.9, 1.68, 15.763], [9.127, 0.463, 23.551], [9.125, 7.46, 23.563], [7.833, 9.209, 23.185], [6.637, 9.171, 17.713], [10.501, 0.461, 22.084], [6.686, 3.959, 23.61], [3.836, 5.71, 21.603], [7.835, 2.211, 23.181], [3.875, 7.46, 23.558], [5.251, 0.461, 22.086], [6.688, 0.462, 23.611], [1.436, 3.959, 23.617], [9.392, 4.018, 18.259], [7.833, 5.709, 23.188], [0.786, 5.942, 17.856], [1.614, 6.927, 16.12], [1.438, 0.461, 23.611], [1.435, 7.462, 23.62], [6.685, 7.461, 23.613], [10.246, 10.46, 16.718], [3.225, 1.716, 18.776], [10.724, 4.037, 19.927], [5.247, 3.96, 22.085], [9.087, 9.206, 21.602], [5.399, 3.849, 19.944], [1.221, 8.804, 17.735], [1.113, 2.212, 21.797], [5.248, 7.458, 22.087], [8.06, 0.538, 19.934], [1.857, 5.971, 19.691], [8.957, 9.1, 18.765], [10.728, 7.257, 20.028], [8.721, 9.419, 13.971], [5.585, 9.251, 15.534], [6.558, 3.508, 12.658], [0.634, 0.612, 19.862], [1.875, 5.115, 12.554], [8.667, 4.445, 13.99], [9.882, 2.746, 15.096], [9.177, 3.901, 15.152], [5.912, 6.403, 15.391], [10.156, 8.051, 16.29], [1.036, 5.821, 13.384], [0.509, 2.432, 17.796], [0.32, 0.314, 14.181], [2.366, 2.97, 15.273], [10.763, 9.187, 16.821], [6.807, 7.978, 13.881], [3.477, 3.654, 15.035], [5.573, 9.22, 16.908], [2.999, 9.654, 19.252], [9.76, 10.115, 14.074]]}, "notes_on_the_results": {"known_limit": "Where our DFT code holds a lanthanide's 4f shell in the core, it uses pslibrary's PAW files with an added f projector. That projector was set by agreement with VASP, so a repeat in VASP isn't wholly independent. "}, "run_times": ["melt and quench of 2 cells with the learned potential PET-MAD, 64 runs (164 atoms): 3,337 to 7,454 s each on 4 vCPUs (AMD EPYC).", "r²SCAN relaxation in our DFT code, 128 runs (164 atoms): 127 to 736 s each on 16 vCPUs (AMD EPYC, Intel Xeon).", "HSE06 single point in our DFT code, 4 runs (164 atoms): 388 to 731 s each on 16 vCPUs (AMD EPYC, Intel Xeon)."]}